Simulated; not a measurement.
{"formula": "LaAgAu4", "space_group": "F-43m", "property": "optical response and colour of a metal", "method": {"name": "r²SCAN", "program": "dft", "known_error": "In our tests on 21 metals, its reflectance near 633 nm missed the measured one by 4 percentage points in the median, but by 19 to 28 in copper, TiN and AuAl₂, and in an earlier test by 38 in VN."}, "notes": ["The spectrum is that of independent particles, without local fields or spin–orbit coupling. The free electrons' damping isn't calculated, but taken as 0.1 eV. The transitions between bands are smeared by 0.1 eV, and their lifetimes, which would smooth peaks and dips, are left out.", "A reflectance is a flat surface's at normal incidence, and the colour is that of its mirror reflection in daylight. They and ε are means over polarisations. The film is free-standing and has that mean ε, and the sunlight is AM1.5G. The sphere is far smaller than the wavelength, and a value for a range is a mean over photon energy.", "r²SCAN puts the filled d bands of Au too high, so any transitions from them begin too low, in a true metal by some tenths of an eV. r²SCAN misplaces the f levels of La, so the transitions from or to them are unreliable.", "The lowest plasmon is taken as the first energy at which ε₁ rises through zero with an ε₂ under 2, or under 5 if that zero is sharp. The strongest peak of energy loss can lie far higher. Over 8 eV ε₁ often grazes zero, so the plasmon can be many eV wide, and another zero could have counted. Its energy hasn't been tested against measurement."], "structure": {"cell": {"a": 7.892}, "sites": [["La", "4a", 0, 0, 0], ["Ag", "4c", 0.25, 0.25, 0.25], ["Au", "16e", 0.6242, 0.6242, 0.6242]], "relaxed_in": "r²SCAN", "starting_structure": "a calculated one from the Alexandria database"}, "values": {"unscreened_plasma_energy_of_free_electrons_eV": 3.6, "lowest_plasmon_eV": 9.31, "interband_onset_eV": null, "reflectance_percent": {"450 nm": 51, "550 nm": 52, "633 nm": 54, "650 nm": 54}, "permittivity_at_633_nm": {"ε1": -3.3, "ε2": 15}, "interband_ε2": {"0.5 eV": 104, "0.75 eV": 54, "1 eV": 21, "1.25 eV": 22, "1.5 eV": 22, "2 eV": 15, "3 eV": 8.2, "5 eV": 5.4}, "plasmonic_quality_−ε1/ε2_at_633_nm": 0.22, "colour_CIELAB": {"L*": 78, "a*": 0, "b*": 1, "C*": 1}, "sunlight_absorbed_by_an_opaque_piece_percent": 39, "daylight_through_a_10_nm_film_percent": 30, "absorption_of_a_small_sphere_in_water_um2_per_um3": {"400 to 700 nm": 22, "700 to 1350 nm": 6.2}, "mean_interband_ε2_from_800_to_2500_nm": 39}, "ground_state": {"method": "r²SCAN", "program": "dft", "energy_above_hull_meV_per_atom": 66, "magnetic_order": "none"}, "notes_on_the_results": {"notes": ["The mean ε₁ first rises through zero at 3.24 eV, but with an ε₂ of 7.6 that is too damped to count as a plasmon. The lowest zero that is sharp, or has little loss, is the plasmon at 9.31 eV.", "Up to 8 eV, the mean ε₂ of the transitions between bands has local peaks of 9.6 at 3.7 eV and 7.3 at 6.0 eV. It is already over 1 at 0.3 eV, the lowest energy that is looked at, so no onset is given. A clear window, in which it stays under 1 just above the plasmon, is looked for only where the plasmon lies under 5 eV.", "Between 0.5 and 5 eV, a small sphere of it in water absorbs with its most prominent peak at 3.12 eV, where its cross-section for each volume is 40 μm² per μm³ and ε is −1.1 + 7.7i. By 5 eV that cross-section has risen further, to 71. The sphere's plasmon needs ε₁ near −3.5 and a small ε₂."]}, "run_times": {"this_property": ["r²SCAN single point with independent-particle optics (6 atoms, 8×8×8 k-mesh, 102 bands, k·p interpolation between the k-points): 81 s on 4 vCPUs (Intel Xeon)."]}}